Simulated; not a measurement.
{"formula": "CsK4I5", "space_group": "Immm", "property": "relaxed structure and formation energy", "method": {"name": "r²SCAN+rVV10", "program": "our DFT code"}, "notes": ["A learned potential took the relaxation's first steps, and DFT finished it. No distortion of lower symmetry was looked for, except any that an order of spins or orbitals brings, so the crystal may be unstable against one.", "The values with spin–orbit coupling rest on a further run, with no atom moved. All the others leave it out. In our tests on six compounds, our DFT code and VASP differed by 0.01 eV per atom on average in the coupling's effect on the formation energy.", "The hull is built from a list of measured and predicted phases of these elements, in the same method. Most of those were relaxed by a learned potential and then loosely by DFT, which in a few left the potential's cell as it was.", "A label such as K1 counts that element's sites, in the structure's order.", "The formation energy is relative to bcc Cs, bcc K and solid I₂.", "Our list of phases has no other structure of this formula, so none was compared.", "The gap of a halide in r²SCAN+rVV10 is typically 25 to 35% too narrow, by our tests.", "With spin–orbit coupling a gap in r²SCAN+rVV10 is usually too narrow, so it needn't be nearer the real one than the gap without."], "structure": {"cell": {"a": 5.022, "b": 7.202, "c": 25.351}, "sites": [["Cs", "2a", 0, 0, 0], ["K", "4i", 0, 0, 0.2054], ["K", "4i", 0, 0, 0.3986], ["I", "2d", 0.5, 0, 0.5], ["I", "4j", 0.5, 0, 0.1106], ["I", "4j", 0.5, 0, 0.302]], "relaxed_in": "r²SCAN+rVV10", "before_relaxation": {"source": "a calculated one from the Alexandria database", "space_group": "Immm", "cell": {"a": 5.121, "b": 7.358, "c": 25.958}, "sites": [["Cs", "2a", 0, 0, 0], ["K", "4i", 0, 0, 0.2046], ["K", "4i", 0, 0, 0.398], ["I", "2d", 0.5, 0, 0.5], ["I", "4j", 0.5, 0, 0.1099], ["I", "4j", 0.5, 0, 0.3014]]}}, "values": {"formation_energy_eV_per_atom": -1.694, "energy_above_hull_meV_per_atom": 21, "cohesive_energy_eV_per_atom": 2.87, "band_gap_eV": 4.45, "gap_is_direct": true, "least_direct_gap_eV": 4.45, "density_g_per_cm3": 3.35, "volume_Å3_per_atom": 45.84, "magnetic_order": "none", "formation_energy_with_spin_orbit_eV_per_atom": -1.68, "band_gap_with_spin_orbit_eV": 4.15, "least_direct_gap_with_spin_orbit_eV": 4.15, "dimensions_of_bonding": 3, "is_polar": false, "nearest_neighbours_Å": {"K–I": 3.47, "Cs–I": 3.6}, "neighbours": {"Cs": "6 I (2 at 3.60 and 4 at 3.76 Å) [CsI₆ octahedron, angles 84 to 96°]", "K1": "6 I (2 at 3.47, 2 at 3.51 and 2 at 3.61 Å) [KI₆ octahedron]", "K2": "6 I (2 at 3.51, 2 at 3.59 and 2 at 3.61 Å) [KI₆ octahedron]", "I1": "4 K at 3.59 Å and 2 Cs at 3.60 Å", "I2": "4 K (2 at 3.47 and 2 at 3.61 Å) and 2 Cs at 3.76 Å", "I3": "6 K (4 at 3.51 and 2 at 3.61 Å)"}, "lowest_mixture_of_other_formulas": [{"formula": "KI", "space_group": "Fm-3m", "share_of_atoms": 0.8, "formation_energy_eV_per_atom": -1.693, "structure_is_from": "the Materials Project"}, {"formula": "CsI", "space_group": "Pm-3m", "share_of_atoms": 0.2, "formation_energy_eV_per_atom": -1.802, "structure_is_from": "the Materials Project"}], "energy_above_that_mixture_meV_per_atom": 21}, "notes_on_the_results": {"notes": ["The relaxed crystal is itself among the listed phases, one from Alexandria.", "No moments survive from a start with parallel spins.", "The band gap is direct, at Γ."], "on_the_method": {"known_error": "On compounds with a large volume per atom in our tests, it missed measured formation enthalpies by 0.06 eV per atom and volumes by 1.7% on average. Its competing phases and elements may have used any of our builds. Put on one zero, their energies agreed within 0.13 meV per atom in nine of ten, but about one magnetic run in fifty ended in another state."}}, "run_times": {"relaxation_and_ground_state": ["The learned potential PET-MAD, first guess at the structure, which DFT may not use (10 atoms): 12 s on 4 vCPUs (AMD EPYC).", "Our DFT code, r²SCAN+rVV10 single point, 2 runs (10 atoms): 7 s (15 k-points) and 20 s (25 k-points, spin-polarised) on 4 vCPUs (Intel Xeon).", "Our DFT code, r²SCAN+rVV10 relaxation (10 atoms, 25 k-points, 5 steps): 16 s on 4 vCPUs (Intel Xeon).", "Our DFT code, r²SCAN+rVV10 relaxation (10 atoms, 96 k-points, 2 steps): 4 s on 16 vCPUs (AMD EPYC).", "Our DFT code, r²SCAN+rVV10 single point with band energies (10 atoms, 25 k-points, bands at 36 k-points): 4 s on 16 vCPUs (AMD EPYC).", "Our DFT code, r²SCAN+rVV10 single point with band energies (10 atoms, 25 k-points, bands at 4 k-points): 14 s on 4 vCPUs (Intel Xeon).", "Our DFT code, r²SCAN+rVV10+SOC single point with band energies, 2 runs (10 atoms, 15 k-points): 5 s (with a search for the band edges over many further k-points) and 9 s (bands at 7 k-points) on 16 vCPUs.", "Together these used 10 vCPU-minutes."]}}